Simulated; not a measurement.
{"formula": "NiTe4O12", "space_group": "P1", "property": "band gap and magnetic moments under pressure", "method": {"name": "r²SCAN+U (U = 2.4 eV on Ni), from cells of slightly less and more volume with the shape and atoms relaxed, at 0 K", "program": "dft", "known_error": "In our tests of r²SCAN on nine mostly stiff crystals without moments, the gap's dE/d ln V was on average 1.0 eV from the measured one and its dE/dP 7 meV per GPa, though a soft crystal's error per GPa can be many times that, and those tests say nothing of a magnet's slopes."}, "notes": ["The slopes leave out spin–orbit coupling, which can change them.", "The remaining notes are on the crystal's structure and ground state.", "In our tests on oxides of divalent Mn or Ni, the gap in r²SCAN with a U was mostly too narrow, by up to 1.8 eV.", "r²SCAN+U can choose the wrong magnetic order, or give one to a crystal that really has none."], "caution": "The crystal's structure or ground state is in some doubt; see the notes after the results.", "values": {"gap_slope_with_pressure_meV_per_GPa": 18.5, "gap_slope_with_log_volume_eV": -1.91, "least_direct_gap_slope_with_log_volume_eV": null, "log_moment_slope_with_log_volume": -0.04, "hydrostatic_bulk_modulus_GPa": 103}, "structure": {"cell": {"a": 5.043, "b": 5.523, "c": 7.533, "alpha": 84.01, "beta": 89.8, "gamma": 89.4}, "sites": [["Ni", "1a", -0.0008, 0.0019, 0.0007], ["Te", "1a", 0.0099, 0.3954, 0.6948], ["Te", "1a", 0.0235, 0.4051, 0.2242], ["Te", "1a", 0.4992, 0.8822, 0.6976], ["Te", "1a", 0.5105, 0.8741, 0.2154], ["O", "1a", 0.1258, 0.3436, 0.9294], ["O", "1a", 0.1802, 0.0167, 0.2432], ["O", "1a", 0.2054, 0.6895, 0.6274], ["O", "1a", 0.3004, 0.1798, 0.6201], ["O", "1a", 0.3651, 0.5568, 0.2704], ["O", "1a", 0.3626, 0.8589, 0.942], ["O", "1a", 0.6372, 0.8965, 0.4552], ["O", "1a", 0.686, 0.1556, 0.1241], ["O", "1a", 0.7066, 0.5879, 0.767], ["O", "1a", 0.806, 0.0743, 0.7616], ["O", "1a", 0.8228, 0.7072, 0.1313], ["O", "1a", 0.8693, 0.41, 0.4631]], "relaxed_in": "r²SCAN+U (U = 2.4 eV on Ni)", "starting_structure": "a calculated one from the Alexandria database"}, "ground_state": {"method": "r²SCAN+U", "program": "dft", "energy_above_hull_meV_per_atom": 108, "band_gap_eV": 0.69, "band_gap_with_spin_orbit_eV": 0.69, "magnetic_order": "ferromagnetic", "kind_of_order_is_decided_in_this_method": false}, "notes_on_the_results": {"notes": ["With 2% less and more volume (steps of 0.02 in ln V), and the shape and atoms relaxed, in the same magnetic order, the pressure changes by +2.15 and −1.98 GPa, which is a bulk modulus of 103 GPa. Each 1% of volume changes a by 0.38%, b by 0.28% and c by 0.32%, and the angles too.", "The r²SCAN+U gap changes by +40 meV when squeezed and by −37 meV when stretched, so dE/d ln V is −1.91 eV and dE/dP is 18.5 meV per GPa.", "The least direct gap is given no slope, since the cell folds the bands of a smaller one.", "The integral of the spin density's size, which is 0.12 μB per atom, changes by +0.08% when squeezed and by −0.08% when stretched, so d ln m/d ln V is −0.04. The net moment doesn't change.", "The remaining notes are on the crystal's structure and ground state.", "The magnetic order is undecided, since the lowest states are too close to rank with confidence."]}, "run_times": {"this_property": ["r²SCAN+U relaxation in a fixed cell, 11 runs (17 atoms, 192 k-points, spin-polarised): from 2.5 min (6 steps) to 7.5 min (7 steps) on 16 vCPUs (Intel Xeon), summing to 45 min.", "r²SCAN+U single point with band energies, 3 runs (17 atoms, 192 k-points, bands at 94 k-points, spin-polarised): 68 s to 1.8 min each on 16 vCPUs (Intel Xeon), summing to 4.2 min.", "Together these used 13 vCPU-hours."]}}